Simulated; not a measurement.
{"formula": "Ba2Sn8Sb", "space_group": "P-1", "property": "Mössbauer parameters", "of": {"nucleus": "119Sn"}, "method": {"name": "r²SCAN", "program": "dft", "known_error": "In our tests its isomer shifts missed 27 measured ones by 0.12 mm/s on average, and its splittings were typically a quarter off, and too large for tin(II)."}, "notes": ["The parameters are for atoms at rest. Velocities are for the γ ray of 23.87 keV. The splitting has the sign of eQVzz, for the excited level's tabulated quadrupole moment Q of −132 mb (Stone, IAEA, INDC(NDS)-0833, 2021). A site's number counts its element's sites in the structure's order.", "The isomer shift is against CaSnO₃ or SnO₂, from the density at the nucleus by a straight line that is fitted to the measured shifts of 27 sites. How well it ranks similar crystals hasn't been tested.", "Spin–orbit coupling is left out, which can move the gradients at and beside Sn and Sb. In our tests it moved some heavy elements' by next to nothing, and Bi's in Bi₂Se₃ by over half.", "Where the asymmetry is near 1, the signs and Vzz's axis say little.", "The remaining notes are on the crystal's structure and ground state.", "r²SCAN puts grey tin, the reference for Sn, about 0.1 eV per atom too far below white tin, the metal (against the real difference in Mehl et al., arXiv:2010.07168). So a metal's formation energy can be about 0.1 eV too high for each Sn atom, as our fit to measured intermetallics also finds, with a wide scatter. That changes its energy above the hull only where elemental Sn is a competing phase."], "values": {"sites": {"Sn1": {"isomer_shift_mm_per_s": 2.61, "quadrupole_splitting_mm_per_s": -0.58, "Vzz_1e21_V_per_m2": 6.24, "asymmetry": 0.87, "Vzz_axis": "at 75° to its shortest bond (to Sn)"}, "Sn2": {"isomer_shift_mm_per_s": 2.38, "quadrupole_splitting_mm_per_s": 1.21, "Vzz_1e21_V_per_m2": -14.4, "asymmetry": 0.28, "Vzz_axis": "at 59° to its shortest bond (to Sn)"}, "Sn3": {"isomer_shift_mm_per_s": 2.51, "quadrupole_splitting_mm_per_s": -0.96, "Vzz_1e21_V_per_m2": 10.3, "asymmetry": 0.86, "Vzz_axis": "at 48° to its shortest bond (to Sn)"}, "Sn4": {"isomer_shift_mm_per_s": 2.57, "quadrupole_splitting_mm_per_s": 1.27, "Vzz_1e21_V_per_m2": -13.5, "asymmetry": 0.91, "Vzz_axis": "at 34° to its shortest bond (to Sn)"}}, "mean_isomer_shift_mm_per_s": 2.52}, "structure": {"cell": {"a": 6.699, "b": 6.782, "c": 9.092, "alpha": 70.36, "beta": 76.94, "gamma": 61.7}, "sites": [["Ba", "2i", 0.2473, 0.5699, 0.3457], ["Sn", "2i", 0.0133, 0.738, 0.7642], ["Sn", "2i", 0.2815, 0.9751, 0.5058], ["Sn", "2i", 0.3251, 0.2104, 0.7626], ["Sn", "2i", 0.4493, 0.292, 0.0292], ["Sb", "1a", 0, 0, 0]], "relaxed_in": "r²SCAN", "starting_structure": "a calculated one from the Alexandria database"}, "ground_state": {"method": "r²SCAN", "program": "dft", "energy_above_hull_meV_per_atom": 123, "magnetic_order": "none"}, "notes_on_the_results": {"notes": ["By Löwdin's projections, Sn2's valence shell holds 1.48 s and 2.61 p electrons, of which the p orbital along the axis of Vzz holds 1.00 electrons, and the two across it 0.81 each on average; Sn3's valence shell holds 1.52 s and 2.48 p electrons, of which the p orbital along the axis of Vzz holds 0.74 electrons, and the two across it 0.87 each on average; Sn4's valence shell holds 1.56 s and 2.44 p electrons, of which the p orbital along the axis of Vzz holds 0.91 electrons, and the two across it 0.76 each on average. These counts move charge from anions to cations, so they compare only between sites with like neighbours, and to about 0.03 electron. In our tests an imbalance of under 0.2 electron followed the gradient poorly. In a few test crystals an s electron was worth about +3.6 mm/s of shift, and a p electron −0.4."]}, "run_times": {"this_property": ["r²SCAN single point with electric field gradients, 2 runs (11 atoms): 19 s (280 k-points) and 31 s (630 k-points) on 16 vCPUs (AMD EPYC).", "r²SCAN single point (11 atoms, 280 k-points): 24 s on 16 vCPUs (AMD EPYC).", "Together these used 20 vCPU-minutes."]}}